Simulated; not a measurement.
{"formula": "BaBPO5", "space_group": "P3_221", "property": "point defect", "of": {"defect": "C on O's site", "site": ["O", "6c", 0.1391, 0.3216, 0.9633]}, "method": {"name": "HSE06 supercell at one k-point, with the atoms held where r²SCAN left them after a search in PBEsol, and corrected for its size", "program": "VASP 6.6.1, with our DFT code for the band gap and the permittivities, and pydefect 0.10.1 for the correction"}, "notes": ["Charges from +2 to −2 were calculated, in a supercell of 72 atoms whose images lie 10.0 Å apart. There, at one mean-value k-point, away from Γ, VASP relaxed 19 defect structures with PBEsol, and then, with r²SCAN, the best at each charge that the defect held. A relaxation stops, often at its first step in the second functional, once it is predicted to gain under 4 meV more in the first or 8 meV in the second, and that gain is counted. One that runs out of steps may have up to 50 meV left. The size correction (after Kumagai and Oba) uses a static permittivity of 7.8. Of three sites it is on the one that is lowest at a charge of −2, by 1.52 and 1.60 eV in PBEsol. Its other charges were started only there, and on another site its levels may differ.", "Only the nearest neighbours are listed, so longer bonds may be left out.", "The remaining notes are on the crystal's structure and ground state.", "The gap in r²SCAN is typically 20 to 30% too narrow, by our tests."], "caution": "Some of these results are doubtful; see the notes after them.", "structure": {"cell": {"a": 7.136, "c": 6.996}, "sites": [["Ba", "3a", 0.3939, 0, "2/3"], ["B", "3a", 0.9069, 0, "2/3"], ["P", "3b", 0.3891, 0, "1/6"], ["O", "3b", 0.9596, 0, "1/6"], ["O", "6c", 0.1391, 0.3216, 0.9633], ["O", "6c", 0.1433, 0.5702, 0.7006]], "relaxed_in": "r²SCAN", "starting_structure": "a measured one from the Crystallography Open Database"}, "values": {"host_band_gap_eV": 7.53, "stable_charges": null, "transition_levels": [{"charges": "+2/+1", "above_valence_band_eV": 1.68, "below_conduction_band_eV": 5.85}, {"charges": "+1/-1", "above_valence_band_eV": null, "below_conduction_band_eV": null}, {"charges": "-1/-2", "above_valence_band_eV": 4.91, "below_conduction_band_eV": 2.62}]}, "ground_state": {"method": "r²SCAN", "program": "our DFT code", "energy_above_hull_meV_per_atom": 0, "magnetic_order": "none"}, "notes_on_the_results": {"notes": ["VASP then ran HSE06 on five of the defect's structures and on the perfect cell, with the atoms held. Those are the states that were stable in r²SCAN or might become so, and the hybrid hasn't tested any other charge. The valence-band top is the perfect cell's highest level, moved by r²SCAN's step from its k-point to the true top, and the gap of 7.5 eV is HSE06's by our DFT code.", "The study in r²SCAN has these doubts. The closed shell at a charge of 0 came out unstable beside a stable open one, from whose structure it wasn't started. So a lower form or spin of it may have been missed, and its energy and levels aren't settled. The hybrid ran only on its structures, so a level beside a charge of 0 isn't settled here either.", "As the Fermi level rises through the gap, the defect's charge seems to go from +2 to +1, then −1, then −2. (+2/+1) lies 1.68 eV above the valence-band top and 5.85 eV below the conduction-band bottom. (+1/−1) isn't settled, and came out 3.15 eV above the valence-band top and 4.38 eV below the conduction-band bottom. It takes more than one electron at once (negative U), and there the charge 0 lies 0.24 eV higher. (−1/−2) lies 4.91 eV above the valence-band top and 2.62 eV below the conduction-band bottom.", "Counting from the valence-band top, the study from r²SCAN's energies, in the same gap, has (+2/+1) at 1.63 eV; (+1/−1) at 3.06 eV; (−1/−2) at 4.93 eV. Not all of that study's levels are settled.", "At a charge of −2, it has 1 B at 1.52 Å and 1 P at 1.63 Å, where O had 1 B at 1.52 Å and 1 P at 1.59 Å. At a charge of −1, with one unpaired electron and 67% of the atoms' spin on one C, it has 1 B at 1.57 Å and 1 P at 1.69 Å, where O had 1 B at 1.52 Å and 1 P at 1.59 Å. At a charge of +1, with one unpaired electron and 59% of the atoms' spin on one C, it has 1 O at 1.39 Å, 1 B at 1.53 Å and 1 P at 1.78 Å, where O had 1 B at 1.52 Å and 1 P at 1.59 Å, and lies 1.0 Å off the site. At a charge of +2, it has 1 O at 1.27 Å and 1 B at 1.56 Å, where O had 1 B at 1.52 Å and 1 P at 1.59 Å (of which 1 P is now 1.83 Å away), and lies 1.0 Å off the site.", "At a charge of +2, HSE06 leaves a force of 0.7 eV/Å, net of any in the perfect cell, on an atom, so that state might gain up to some tenths of an eV by relaxing.", "HSE06 often makes so wide a gap too narrow, by a few tenths of an eV or, in the widest, by over 2 eV, so levels may lie further from one edge or both than is given, and one just inside the true gap may be missed."], "on_the_method": {"known_error": "Only two deep acceptors' levels were checked, which were 0.06 and 0.13 eV deeper than measured."}}, "run_times": {"this_property": ["Our DFT code, r²SCAN single point (24 atoms, 48 k-points): 18 s on 4 vCPUs (Intel Xeon Platinum 8375C).", "Our DFT code, HSE06 single point (24 atoms, 18 k-points): 37 s on 16 vCPUs (AMD EPYC).", "Our DFT code, r²SCAN single point with band energies (24 atoms, 80 k-points, bands at 4 k-points): 21 s on 4 vCPUs (Intel Xeon 6975P-C).", "Our DFT code, r²SCAN DFPT Γ-point phonons, permittivity and Born charges with their ground state (24 atoms, 48 k-points, further k-points of its own for the field's response): 55 s on 16 vCPUs (AMD EPYC).", "pydefect, finite-size charge corrections, 23 runs: 2 to 3 s each on 4 vCPUs, summing to 62 s.", "Its runs, timed or not, include those on the perfect crystal, and the semilocal search for the defect's structures."]}}